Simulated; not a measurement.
{"formula": "Ac2AgSbO6", "space_group": "C2/m", "property": "effective masses", "method": {"name": "r²SCAN without spin–orbit coupling or phonons, as the bare bands' conductivity masses, averaged over each edge's carriers at 300 K", "program": "The DFT code and BoltzTraP2 26.3.1", "known_error": "In our tests against HSE06 with spin–orbit coupling, r²SCAN's mean masses were 8% off for the electrons of 12 semiconductors and 13% off for the holes of nine, which were mostly too light."}, "notes": ["A carrier's mass is the harmonic mean over directions.", "The distance to the next band is the least at one k-point, among the states within 0.1 eV of the edge.", "Spin–orbit coupling on its heavy atoms can change the masses markedly.", "Values are capped at 50 mₑ. A heavier mass is only rough, and the interpolation's noise can make it far too light.", "Coordinates of k are in the reciprocal axes of the conventional cell.", "The remaining notes are on the crystal's structure and ground state.", "r²SCAN puts Cu's and Ag's filled d levels too high, so such a compound's gap is typically 0.8 to 1.5 eV too narrow, and can close."], "structure": {"cell": {"a": 10.304, "b": 5.773, "c": 6.035, "beta": 122.08}, "sites": [["Ag", "2a", 0, 0, 0], ["Ac", "4i", 0.2466, 0, 0.7329], ["Sb", "2d", 0, 0.5, 0.5], ["O", "4i", 0.29, 0, 0.1778], ["O", "8j", 0.0706, 0.2608, 0.3504]], "relaxed_in": "r²SCAN", "starting_structure": "a calculated one from the Open Quantum Materials Database"}, "values": {"electron_mass_mₑ": 0.37, "electron_masses_by_direction_mₑ": {"along b": 0.33, "at 20° from [101]": 0.38, "at 14° from [10−1]": 0.41}, "electron_density_of_states_mass_mₑ": 0.37, "effective_density_of_conduction_states_at_300_K_per_cm3": 5.6e+18, "conduction_bottom_at": "Γ", "distance_to_the_next_conduction_band_eV": 2.07, "hole_mass_mₑ": 1.4, "hole_masses_by_direction_mₑ": {"along b": 0.79, "at 2° from c": 1.2, "at 2° from the normal to the bc plane": "over 50"}, "hole_density_of_states_mass_mₑ": 3.2, "effective_density_of_valence_states_at_300_K_per_cm3": 1.4e+20, "valence_top_at": "zone-boundary point k = (1, 0, 0)", "distance_to_the_next_valence_band_eV": 0.55}, "ground_state": {"method": "r²SCAN", "program": "dft", "energy_above_hull_meV_per_atom": 35, "magnetic_order": "none"}, "notes_on_the_results": {"notes": ["Holes, whose edge lies at the zone-boundary point k = (1, 0, 0): 0.79 mₑ along b, 1.16 at 2° from c and 120 at 2° from the normal to the bc plane, with a harmonic mean of 1.40. Their density-of-states mass, with all bands and valleys, is 3.20 mₑ. At the edge's own wavevector, the next band lies 0.65 eV lower. Among the states within 0.1 eV of the edge, that vertical distance falls to about 0.55 eV."]}, "run_times": {"this_property": ["r²SCAN single point with band energies (10 atoms, 4×4×4 k-mesh, bands at 95 k-points): 31 s on 4 vCPUs (Intel Xeon).", "r²SCAN single point with band energies, 4 runs (10 atoms, 4×4×4 k-mesh): from 13 s (bands at 245 k-points) to 29 s (bands at 320 k-points) on 16 vCPUs (Intel Xeon), summing to 87 s.", "BoltzTraP2, band interpolation and Boltzmann transport (10 atoms, 2 bands, 569 irreducible k-points): 7 s on 4 vCPUs (Intel Xeon).", "Together these used 26 vCPU-minutes."]}}